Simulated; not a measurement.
{"conductor": "NiSi2 (fluorite)", "boundary": "Σ7 (321)[-111] symmetric tilt boundary", "disorientation_deg": 38.2, "series": ["The resistance of grain boundaries in NiSi2 (fluorite): symmetric tilt about [-111]", "The resistance of grain boundaries in NiSi2 (fluorite): symmetric tilt about [11-2]", "The resistance of the Σ7 (321)[-111] symmetric tilt boundary in cubic conductors"], "method": "Landauer transmission at zero bias between two semi-infinite perfect crystals, from plane-wave PAW DFT in our DFT code, in r²SCAN, PBEsol and LAK (the meta-GGA of Lebeda, Aschebrock and Kümmel), all on one structure. The junction's potential comes from a slab of 201 atoms, with about 15 Å or more of each crystal, k-points that span 38 Å or more, a Gaussian smearing of 0.1 eV and no search for lower electronic states. The program then solved that slab again with Fermi–Dirac occupations at 300 K, on k-points that it chose for an error of 1% in the resistance (240 inequivalent ones in r²SCAN, where the table of runs counts the first run's). Each crystal's potential comes from a bulk run of its own. The plane waves fade out smoothly around 480 eV in r²SCAN, 360 eV in PBEsol and 570 eV in LAK. The conductance per area, G, is averaged over the electrons' energies at 300 K, with the atoms at rest, and is summed over 907 inequivalent k-points in r²SCAN, which the program refined. With G₁ and G₂ the perfect crystals' ballistic conductances, the specific resistance is 1/G − (1/G₁ + 1/G₂)/2, a formula that takes the arriving electrons' directions to be randomised. 1 fΩ m² is 10⁻¹⁵ Ω m².", "structure_found_by": "The clean boundary is flat, ordered and at 0 K. 2,921 trials on interatomic potentials, ranked by the learned potential PET-MAD, proposed its forms, at the crystal's own composition. r²SCAN relaxed the best in a periodic bicrystal, whose boundaries are about 13 Å apart, and this is the lowest that ended soundly, or the simplest that ties with it. It was then set between two perfect crystals at r²SCAN's lattice, which were held at the offset of that bicrystal's grains, and r²SCAN relaxed the 18 Å between them again, in a slab with about 7 Å or more of each.", "tests": "On 15 ordered grain boundaries in 11 conductors, 25 Å of each crystal in the slab changed the resistance by at most 0.5%. Relaxing a region about 10 Å thicker around each of those boundaries changed its resistance by at most 2%. As a second code, SIESTA with TBtrans repeated 200 of our smaller ordered boundaries in PBEsol, on the same structures and by the same formula. Of those, 95 had a guest, and 183 were drawn at random. It gave no result on 2 more. Our DFT code's whole resistance differed from SIESTA's by a median 1.3%, and by at most 20%.", "lab_check": "We found no usable measurement of the resistance of a boundary or fault in such a compound. On elemental metals' clean boundaries this method missed its lab check, as in earlier studies, since real polycrystals resisted up to several times as much.", "results": {"r²SCAN": {"specific_resistance_fOhm_m2": 3.97, "conductance_per_fOhm_m2": 0.173, "perfect_crystal's_ballistic_conductance_per_fOhm_m2": 0.553, "percent_of_channels_reflected": 68.7, "program's_estimate_of_the_k_sum's_error_in_the_conductance_percent": 0.8}, "PBEsol": {"specific_resistance_fOhm_m2": 3.37, "conductance_per_fOhm_m2": 0.1978, "perfect_crystal's_ballistic_conductance_per_fOhm_m2": 0.593, "percent_of_channels_reflected": 66.6, "program's_estimate_of_the_k_sum's_error_in_the_conductance_percent": 0.8}, "LAK": {"specific_resistance_fOhm_m2": 4.43, "conductance_per_fOhm_m2": 0.1586, "perfect_crystal's_ballistic_conductance_per_fOhm_m2": 0.533, "percent_of_channels_reflected": 70.2, "program's_estimate_of_the_k_sum's_error_in_the_conductance_percent": 0.8}}, "range_across_methods_as_percent_of_their_mean": 27.0, "resistivity_that_one_such_boundary_across_a_line_every_10_nm_would_add_uOhm_cm": {"r²SCAN": 39.7, "PBEsol": 33.7, "LAK": 44.3}, "copper_calculated_likewise": {"boundary": "Σ5 (210)[001] symmetric tilt boundary", "specific_resistance_fOhm_m2": {"r²SCAN": 0.142, "PBEsol": 0.14, "LAK": 0.146}, "this_boundary's_over_that": {"r²SCAN": 28, "PBEsol": 24, "LAK": 30}}, "the_boundary": {"about": "In r²SCAN, for the clean boundary in the periodic bicrystal. A bond joins unlike atoms within 2.92 Å. An atom is disturbed if its neighbours lie, as a root mean square, over a tenth of the shortest bond from their places in either grain.", "lattice_constants_A": [5.386, 5.386, 5.386], "energy_J_m2": 0.98, "excess_volume_A3_per_A2": 0.4, "repeat's_area_A2": 54.3, "the_boundary's_plane_is": "no mirror or glide plane", "disturbed_atoms_per_nm2": 55.3, "net_bonds_missing_per_nm2": 11.1, "shortest_distances_A": {"bicrystal": {"Ni–Ni": 2.64, "Ni–Si": 2.23, "Si–Si": 2.48}, "bulk": {"Ni–Ni": 3.81, "Ni–Si": 2.33, "Si–Si": 2.69}}}, "its_electrons": {"method": "r²SCAN", "percent_reflected_at_0.15_eV_below_the_Fermi_level_at_it_and_0.15_eV_above": [69, 69, 67], "least_and_most_Bader_charge_e": {"between_the_crystals": {"Si": [0.26, 0.57], "Ni": [-1.04, -0.58]}, "in_the_lower_crystal": {"Si": 0.49, "Ni": -0.99}}}, "structure": {"repeat_in_the_plane_A": [[6.2193, 5.8176, 0.0], [-3.1097, 5.8176, 0.0]], "lower_crystal": {"fills_the_heights_below_A": 3.292, "vectors_A": [[-3.1097, 5.8176, 0.0], [-6.2193, -5.8176, 0.0], [0.0, -3.7399, 0.7197]], "atoms_A": [["Ni", 0.024, 7.747, 0.053], ["Si", 0.802, 8.163, 2.212], ["Si", 2.357, 8.994, 6.531]]}, "atoms_between_A": [["Si", 2.371, 6.498, 3.655], ["Si", -2.296, 6.497, 3.646], ["Ni", 0.036, 6.504, 3.65], ["Si", 2.367, 2.759, 4.373], ["Si", 3.926, 8.574, 4.367], ["Ni", 0.036, 2.747, 4.374], ["Si", -0.734, 4.832, 5.081], ["Si", 3.928, 4.83, 5.083], ["Ni", 3.152, 10.655, 5.082], ["Si", 5.497, 6.908, 5.834], ["Si", 0.828, 6.914, 5.807], ["Ni", 3.167, 6.908, 5.806], ["Si", 2.376, 8.985, 6.516], ["Si", 0.828, 3.148, 6.538], ["Ni", 3.148, 3.171, 6.522], ["Ni", 0.073, 5.235, 7.209], ["Si", -2.264, 5.249, 7.241], ["Si", 2.402, 5.255, 7.261], ["Si", 3.961, 7.334, 7.964], ["Ni", 0.084, 1.487, 7.996], ["Si", -0.703, 7.307, 7.991], ["Ni", 3.156, 9.415, 8.631], ["Si", -0.726, 3.575, 8.651], ["Si", 0.847, 9.416, 8.673], ["Si", 0.854, 5.643, 9.376], ["Ni", 3.201, 5.703, 9.401], ["Si", 5.553, 5.668, 9.499], ["Ni", 0.139, 7.713, 10.078], ["Si", 2.478, 7.769, 10.233], ["Si", 0.85, 1.88, 10.243], ["Si", 2.372, 3.95, 10.723], ["Ni", 0.027, 4.002, 10.735], ["Si", 3.956, 9.751, 10.817], ["Si", 3.911, 6.06, 11.626], ["Ni", 0.119, 0.199, 11.66], ["Si", -0.605, 6.051, 11.696], ["Si", 1.016, 7.856, 12.346], ["Si", 2.42, 9.86, 12.767], ["Ni", 3.183, 4.12, 12.791], ["Si", 0.853, 4.076, 12.83], ["Si", -0.68, 1.741, 13.287], ["Ni", 3.192, 7.622, 13.31], ["Si", -0.702, 5.615, 14.166], ["Ni", 3.179, 11.391, 14.265], ["Si", 3.942, 5.637, 14.278], ["Si", 3.914, 9.264, 14.794], ["Si", 2.429, 3.447, 14.833], ["Ni", 0.021, 3.433, 14.847], ["Si", 2.332, 7.234, 15.457], ["Si", 0.843, 1.417, 15.596], ["Ni", 0.04, 7.196, 15.67], ["Si", 0.813, 5.112, 16.28], ["Si", 5.468, 5.125, 16.33], ["Ni", 3.123, 5.136, 16.368], ["Si", -0.752, 3.041, 16.982], ["Ni", 3.147, 8.865, 17.0], ["Si", 0.812, 8.87, 17.01], ["Si", 3.884, 6.803, 17.737], ["Si", -0.771, 6.785, 17.748], ["Ni", 0.001, 0.975, 17.762], ["Ni", 0.005, 4.696, 18.455], ["Si", 2.334, 4.714, 18.469], ["Si", -2.323, 4.709, 18.445], ["Si", 0.786, 2.63, 19.175], ["Si", 2.339, 8.451, 19.152], ["Ni", 0.007, 8.452, 19.184], ["Si", 0.771, 6.371, 19.89], ["Si", 5.427, 6.381, 19.894], ["Ni", 3.1, 6.382, 19.91], ["Si", 3.877, 4.303, 20.613], ["Si", -0.789, 4.298, 20.605], ["Ni", 3.098, 10.117, 20.604], ["Si", 3.873, 8.044, 21.334], ["Si", 2.32, 2.224, 21.33], ["Ni", -0.013, 2.226, 21.33]], "upper_crystal": {"fills_the_heights_above_A": 21.687, "vectors_A": [[3.1097, -5.8176, 0.0], [6.2193, 5.8176, 0.0], [0.0, 3.7399, 0.7197]], "atoms_A": [["Ni", 3.085, 3.888, 12.69], ["Si", 2.308, 3.472, 14.85], ["Si", 0.753, 2.641, 19.168]]}}, "run_times": ["r²SCAN relaxation between two leads, in our DFT code (135 atoms): 17 s on one H200.", "r²SCAN transmission in our DFT code (201 atoms): 842 s on one H200.", "PBEsol transmission in our DFT code (201 atoms): 574 s on one H200.", "LAK transmission in our DFT code (201 atoms): 2,005 s on one H200."]}